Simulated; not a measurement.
{"formula": "Na2ZnBr4", "space_group": "Pnma", "property": "band gap under pressure", "method": {"name": "r²SCAN+rVV10, from cells of slightly less and more volume with the shape and atoms relaxed, at 0 K", "program": "dft", "known_error": "In our tests of r²SCAN on nine mostly stiff crystals without moments, the gap's dE/d ln V was on average 1.0 eV from the measured one and its dE/dP 7 meV per GPa, though a soft crystal's error per GPa can be many times that."}, "notes": ["The remaining notes are on the crystal's structure and ground state.", "The gap of a halide in r²SCAN+rVV10 is typically 25 to 35% too narrow, by our tests."], "caution": "Some of these results are doubtful; see the notes after them.", "values": {"gap_slope_with_pressure_meV_per_GPa": 31.0, "gap_slope_with_log_volume_eV": -0.55, "least_direct_gap_slope_with_log_volume_eV": -0.55, "hydrostatic_bulk_modulus_GPa": 17.8}, "structure": {"cell": {"a": 14.264, "b": 8.386, "c": 6.713}, "sites": [["Na", "4a", 0, 0, 0], ["Na", "4c", 0.2323, 0.25, 0.4897], ["Zn", "4c", 0.4101, 0.25, 0.9033], ["Br", "4c", 0.0671, 0.25, 0.7378], ["Br", "4c", 0.4094, 0.25, 0.258], ["Br", "8d", 0.1671, 0.5216, 0.254]], "relaxed_in": "r²SCAN+rVV10", "starting_structure": "a measured one from the Crystallography Open Database"}, "ground_state": {"method": "r²SCAN+rVV10", "program": "dft", "energy_above_hull_meV_per_atom": 0, "band_gap_eV": 4.43, "magnetic_order": "none"}, "notes_on_the_results": {"notes": ["With 2% less and more volume (steps of 0.02 in ln V), and the shape and atoms relaxed, the pressure changes by +0.38 and −0.33 GPa, which is a bulk modulus of 17.8 GPa. Each 1% of volume changes a by 0.43%, b by 0.41% and c by 0.15%.", "The r²SCAN+rVV10 gap changes by +11 meV when squeezed and by −11 meV when stretched, so dE/d ln V is −0.55 eV and dE/dP is 31.0 meV per GPa.", "The gap stays direct, so the least direct gap has nearly the same slope.", "A slope of under 1 eV in the volume is within the method's error, so even its sign is unsure.", "The remaining notes are on the crystal's structure and ground state.", "Learned potentials relaxed some other structures of this formula and put them higher, and DFT didn't calculate them, so one may still be lower."]}, "run_times": {"this_property": ["r²SCAN+rVV10 relaxation in a fixed cell, 8 runs (28 atoms, 48 k-points): from 10 s (1 step) to 76 s (4 steps) on 16 vCPUs, summing to 4.3 min.", "r²SCAN+rVV10 single point with band energies, 3 runs (28 atoms, bands at 34 k-points): from 8 s to 27 s (both of those: 12 k-points) on 16 vCPUs, summing to 44 s.", "Together these used 81 vCPU-minutes."]}}